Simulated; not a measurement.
{"formula": "BiF5", "space_group": "I4/m", "property": "point defect", "of": {"defect": "W on Bi's site"}, "method": {"name": "HSE06 supercell at one k-point, with the atoms held where r²SCAN+rVV10 left them after a search in PBEsol, and corrected for its size", "program": "VASP 6.6.1, with our DFT code for the band gap and the permittivities, and pydefect 0.10.1 for the correction", "known_error": "Twenty donors' levels were 0.13 eV from measured ones on average, but the eight deeper than 0.1 eV were 0.3 off and the worst 1.2."}, "notes": ["Charges from +1 to −1 were calculated, in a supercell of 60 atoms whose images lie 9.9 Å apart. There, at one mean-value k-point, away from Γ, VASP relaxed ten defect structures with PBEsol, and then, with r²SCAN+rVV10, the best at each charge that the defect held. A relaxation stops, often at its first step in the second functional, once it is predicted to gain under 4 meV more in the first or 8 meV in the second, and that gain is counted. One that runs out of steps may have up to 50 meV left. The size correction (after Kumagai and Oba) uses a static permittivity of 4.3 to 12.9 by axis.", "Only the nearest neighbours are listed, so longer bonds may be left out.", "In such a compound of Bi, HSE06's gap may be too wide as well as too narrow, and the levels' depths err with it.", "Spin–orbit coupling is left out, though it is strong in the 5d shell of W, so any level or spin that involves that shell is less sure.", "The remaining notes are on the crystal's structure and ground state.", "The gap of a halide in r²SCAN+rVV10 is typically 25 to 35% too narrow, by our tests."], "caution": "Some of these results are doubtful; see the notes after them.", "structure": {"cell": {"a": 6.29, "c": 4.26}, "sites": [["Bi", "2a", 0, 0, 0], ["F", "2b", 0, 0, 0.5], ["F", "8h", 0.1019, 0.2955, 0]], "relaxed_in": "r²SCAN+rVV10", "starting_structure": "a measured one from the Crystallography Open Database"}, "values": {"host_band_gap_eV": 4.11, "stable_charges": [1, 0], "further_charges_may_be_stable": true, "transition_levels": [{"charges": "+1/0", "above_valence_band_eV": null, "below_conduction_band_eV": null}]}, "ground_state": {"method": "r²SCAN+rVV10", "program": "our DFT code", "energy_above_hull_meV_per_atom": 0, "magnetic_order": "none"}, "notes_on_the_results": {"notes": ["VASP then ran HSE06 on two of the defect's structures and on the perfect cell, with the atoms held. Those are the states that were stable in r²SCAN or might become so, with any other spin that lay lowest in PBEsol but that neither of the two could hold, and the hybrid hasn't tested any other charge. The valence-band top is the perfect cell's highest level, moved by r²SCAN's step from its k-point to the true top, and the gap of 4.1 eV is HSE06's by our DFT code. These values leave out spin–orbit coupling, which widens the ground state's gap by 0.04 eV.", "As the Fermi level rises through the gap, the defect's charge goes from +1 to 0. (+1/0) isn't settled: at a charge of 0, the study in r²SCAN, with self-interaction taken out, traps its electron, and the hybrid binds it less than that study does, and by under 0.6 eV if at all, on a structure from that study. It isn't known whether the defect can turn negative.", "Counting from the valence-band top, the study from r²SCAN+rVV10's energies, in the same gap, has (+1/0) at 2.74 eV. That study's energy at a charge of 0 isn't plain r²SCAN's, whose self-interaction tends to spread a carrier. The trapped electron's energy is taken from its orbital, as calculated in the same structure without that carrier. Not all of that study's levels are settled.", "At a charge of +1, it has 6 F at 1.82 to 1.90 Å, where Bi had 6 F at 1.97 to 2.13 Å.", "With self-interaction taken out, the study in r²SCAN traps an electron 1.37 eV from the conduction-band bottom, at a charge of 0. Methods can differ by half an eV or more on such a carrier, even on one structure.", "Where W has a partly filled d or f shell, its levels are less sure, since its structures and spins come from semilocal functionals, and a hybrid too can misplace such a shell. At a charge of −1 the extra electrons spread widely from each of the search's usual starting structures that settled in PBEsol, whose conduction band lies too low. So four distorted starting structures were relaxed again at a k-point where that band lies 0.24 eV higher. None gave a settled structure with those electrons localised in the gap. A DX centre isn't ruled out.", "These further numbers aren't settled. A state at a charge of 0 isn't counted, since a carrier is bound less than in r²SCAN with its self-interaction taken out. If it is counted, then by HSE06's own states, at +1 and 0, (+1/0) lies 0.55 eV below the conduction-band bottom.", "No starting structure put a second electron into the first one's distortion, so a state with two may lie lower than any here, which would deepen its level or add one.", "The remaining notes are on the crystal's structure and ground state.", "Its volume ends 8% smaller than in the measured structure from which it began. The calculation leaves out thermal and zero-point expansion.", "Learned potentials relaxed some other structures of this formula and put them higher, and DFT didn't calculate them, so one may still be lower."]}, "run_times": {"this_property": ["Our DFT code, r²SCAN single point, 2 runs (6 atoms): 6 s (108 k-points) and 7 s (500 k-points) on 4 vCPUs (AMD EPYC).", "Our DFT code, r²SCAN single point with band energies, 3 runs (6 atoms): from 6 s (108 k-points, bands at 16 k-points) to 7 s (7×7×7 k-mesh, bands at 4 k-points) on 4 vCPUs (AMD EPYC), summing to 20 s.", "Our DFT code, HSE06 single point with band energies (6 atoms, 6×6×6 k-mesh, bands at 1 k-point): 26 s on 16 vCPUs (AMD EPYC).", "Our DFT code, r²SCAN DFPT Γ-point phonons, permittivity and Born charges with their ground state (6 atoms, 108 k-points, further k-points of its own for the field's response): 26 s on 4 vCPUs (AMD EPYC).", "pydefect, finite-size charge corrections, 16 runs: 2 to 4 s each on 4 vCPUs (AMD EPYC), summing to 48 s.", "Its runs, timed or not, include those on the perfect crystal, and the semilocal search for the defect's structures."]}}